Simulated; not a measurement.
{"formula": "Nb5B2P", "space_group": "I4/mcm", "property": "optical response and colour of a metal", "method": {"name": "r²SCAN", "program": "dft", "known_error": "In our tests on 21 metals, its reflectance near 633 nm missed the measured one by 4 percentage points in the median, but by 19 to 28 in copper, TiN and AuAl₂, and in an earlier test by 38 in VN."}, "notes": ["The spectrum is that of independent particles, without local fields or spin–orbit coupling. The free electrons' damping isn't calculated, but taken as 0.1 eV. The transitions between bands are smeared by 0.1 eV, and their lifetimes, which would smooth peaks and dips, are left out.", "A reflectance is a flat surface's at normal incidence, and the colour is that of its mirror reflection in daylight. They and ε are means over polarisations. The film is free-standing and has that mean ε, and the sunlight is AM1.5G. The sphere is far smaller than the wavelength, and a value for a range is a mean over photon energy.", "The lowest plasmon is taken as the first energy at which ε₁ rises through zero with an ε₂ under 2, or under 5 if that zero is sharp. The strongest peak of energy loss can lie far higher. Over 8 eV ε₁ often grazes zero, so the plasmon can be many eV wide, and another zero could have counted. Its energy hasn't been tested against measurement."], "structure": {"cell": {"a": 6.203, "c": 11.533}, "sites": [["Nb", "4c", 0, 0, 0], ["Nb", "16l", 0.1685, 0.6685, 0.1401], ["B", "8h", 0.3868, 0.8868, 0], ["P", "4a", 0, 0, 0.25]], "relaxed_in": "r²SCAN", "starting_structure": "a calculated one from the Open Quantum Materials Database"}, "values": {"unscreened_plasma_energy_of_free_electrons_eV": 3.27, "polarisation_of_plasmon_and_onset": "none, as they are those of the mean ε", "lowest_plasmon_eV": 22.02, "interband_onset_eV": null, "reflectance_percent": {"450 nm": 49, "550 nm": 51, "633 nm": 54, "650 nm": 54}, "permittivity_at_633_nm": {"ε1": 3.2, "ε2": 23}, "interband_ε2": {"0.5 eV": 65, "0.75 eV": 51, "1 eV": 41, "1.25 eV": 32, "1.5 eV": 27, "2 eV": 23, "3 eV": 17, "5 eV": 13}, "colour_CIELAB": {"L*": 77, "a*": 1, "b*": 2, "C*": 3}, "sunlight_absorbed_by_an_opaque_piece_percent": 43, "daylight_through_a_10_nm_film_percent": 21, "width_of_hyperbolic_range_eV": 0.0, "absorption_of_a_small_sphere_in_water_um2_per_um3": {"400 to 700 nm": 12, "700 to 1350 nm": 4.5}, "mean_interband_ε2_from_800_to_2500_nm": 42}, "ground_state": {"method": "r²SCAN", "program": "dft", "energy_above_hull_meV_per_atom": 0, "magnetic_order": "none"}, "notes_on_the_results": {"notes": ["The mean ε₁ first rises through zero at 0.77 eV, but with an ε₂ of 53 that is too damped to count as a plasmon. The lowest zero that is sharp, or has little loss, is the plasmon at 22.02 eV.", "The mean ε₂ of the transitions between bands is already over 1 at 0.3 eV, the lowest energy that is looked at, so no onset is given. A clear window, in which it stays under 1 just above the plasmon, is looked for only where the plasmon lies under 5 eV.", "The absorption of a small sphere of it in water has no strong, clear peak between 0.5 and 5 eV, but rises to 38 μm² per μm³ by 5 eV. The sphere's plasmon needs ε₁ near −3.5 and a small ε₂.", "From 0.89 eV to 1.45 eV, ε₁ is negative for one polarisation and positive for another, and that is the widest of several such stretches. But to count as hyperbolic it has to be larger in size than ε₂ in both, and no such range is 0.05 eV wide. Within that stretch it comes nearest at 1.28 eV, where ε is 3.9 + 30i across c and −1.7 + 34i along c."]}, "run_times": {"this_property": ["r²SCAN single point with independent-particle optics (16 atoms, 245 k-points, 196 bands, k·p interpolation between the k-points): 99 s on 4 vCPUs (AMD EPYC)."]}}